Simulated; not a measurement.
{"formula": "BaSrGeO4", "space_group": "P2_12_12_1", "property": "Seebeck coefficient against doping and temperature", "of": {"carriers": "electrons"}, "method": {"name": "Boltzmann equation at a constant relaxation time, on r²SCAN's bands with spin–orbit coupling", "program": "The DFT code and BoltzTraP2 26.3.1", "known_error": "In our only tests with gaps over 1 eV in r²SCAN, on three oxides and TiCoSb, whose gaps reach 2.2 eV, it fell short of all 14 measured coefficients, typically by a third. Our checks add no k-points between the lines that a note describes, so a value can occasionally be off by several times what they show, above all where many bands cross near an edge, as in a supercell."}, "notes": ["Each mass is that of one parabolic band with as many electrons and the same conductivity or Seebeck coefficient.", "The values without an axis are for grains of all orientations side by side.", "While one sign of carrier conducts, the coefficient depends on how the relaxation time changes with energy, and not on its length. The second set of values has scattering in proportion to the density of states, which in doped crystals missed measurements by more, nearly always falling short, and sometimes had the wrong sign.", "The highest power factor is sought among the dopings of 10¹⁷ to 10²¹ per cm³ that give the coefficient the carriers' own sign, and leave the Fermi level within 0.5 eV of the gap.", "Doping only moves the Fermi level in the static crystal's bands, which is crude at 10²¹ per cm³. Phonon drag and polarons are left out, and whether the crystal can be so doped or so heated isn't calculated.", "The remaining notes are on the crystal's structure and ground state.", "The gap in r²SCAN is typically 20 to 30% too narrow, by our tests."], "values": {"net_doping_per_cm3": [1e+18, 1e+19, 1e+20, 1e+21], "seebeck_coefficient_microvolt_per_K": {"300 K": [-379, -191, -58, null], "600 K": [-470, -275, -108, null], "900 K": [-523, -327, -147, null]}, "seebeck_coefficient_with_scattering_by_density_of_states_microvolt_per_K": {"300 K": [-334, -150, -34, null], "600 K": [-421, -228, -70, null], "900 K": [-471, -276, -102, null]}, "seebeck_coefficient_by_axis_microvolt_per_K": {"a": {"300 K": [-379, -191, -58, null], "600 K": [-470, -275, -108, null], "900 K": [-523, -327, -148, null]}, "b": {"300 K": [-379, -191, -58, null], "600 K": [-470, -275, -108, null], "900 K": [-523, -327, -147, null]}, "c": {"300 K": [-379, null, -57, null], "600 K": [-470, -275, -108, null], "900 K": [-524, -327, -148, null]}}, "conductivity_over_relaxation_time_1e18_per_ohm_m_s": {"300 K": [0.067, 0.66, 6.2, null], "600 K": [0.064, 0.64, 6.1, null], "900 K": [0.062, 0.61, 5.9, null]}, "conductivity_over_relaxation_time_by_axis_1e18_per_ohm_m_s": {"a": {"300 K": [0.066, 0.65, 6.1, null], "600 K": [0.064, 0.63, 6.0, null], "900 K": [0.061, 0.61, 5.8, null]}, "b": {"300 K": [0.068, 0.67, 6.3, null], "600 K": [0.065, 0.65, 6.1, null], "900 K": [0.063, 0.62, 5.9, null]}, "c": {"300 K": [0.067, null, 6.2, null], "600 K": [0.065, 0.64, 6.1, null], "900 K": [0.062, 0.62, 5.9, null]}}, "fermi_level_above_the_conduction_band_bottom_eV": {"300 K": [-0.05, 0.02, 0.18, null], "600 K": [-0.15, -0.02, 0.17, null], "900 K": [-0.28, -0.09, 0.14, null]}, "conductivity_mass_in_electron_masses": {"300 K": [0.42, 0.42, 0.45, null], "600 K": [0.44, 0.44, 0.47, null], "900 K": [0.46, 0.46, 0.48, null]}, "seebeck_mass_in_electron_masses": {"300 K": [0.41, 0.41, 0.42, null], "600 K": [0.42, 0.42, 0.42, null], "900 K": [0.42, 0.42, 0.43, null]}, "highest_power_factor_over_relaxation_time_1e10_W_per_m_K2_s": {"300 K": 2.6, "600 K": 7.2, "900 K": 13}, "doping_at_that_power_factor_per_cm3": {"300 K": 2e+19, "600 K": 6e+19, "900 K": 1e+20}, "seebeck_coefficient_at_that_power_factor_microvolt_per_K": {"300 K": -134, "600 K": -136, "900 K": -140}, "gap_of_these_bands_eV": 4.84}, "structure": {"cell": {"a": 5.917, "b": 7.406, "c": 10.024}, "sites": [["Ba", "4a", 0.0153, 0.0851, 0.419], ["Sr", "4a", 0.018, 0.2475, 0.7995], ["Ge", "4a", 0.0163, 0.5301, 0.4166], ["O", "4a", 0.0049, 0.4154, 0.5713], ["O", "4a", 0.0954, 0.7538, 0.4447], ["O", "4a", 0.2385, 0.4377, 0.3217], ["O", "4a", 0.2376, 0.9879, 0.169]], "relaxed_in": "r²SCAN", "starting_structure": "a guess, made by putting other elements into another crystal's structure, and relaxing or resizing it with learned potentials"}, "ground_state": {"method": "r²SCAN", "program": "dft", "energy_above_hull_meV_per_atom": 0, "magnetic_order": "none"}, "notes_on_the_results": {"notes": ["The bands have a gap of 4.84 eV, against a gap of 4.84 eV without spin–orbit coupling.", "Within 0.3 eV of their bottom, the conduction bands have minima at Γ (one valley).", "The sums count the calculated bands' states within 1.2 eV of the band edges, with BoltzTraP2's limit on the Fermi function's argument (fd._FD_XMAX) set to 60. For the second set, our script finds the mean squared velocity at each energy in bins of 0.005 meV, on up to eight randomly shifted k-meshes.", "BoltzTraP2 interpolated the bands from 261 k-points that symmetry leaves distinct, and misses further points near the edges by about 1 meV. The crystal's lattice planes lie up to 10.0 Å apart, so each k-point near a band edge was put on a line of 12 across the zone, at right angles to those planes. As a check, the sums were repeated with lines of half as many, and with a Fourier series that is smoother from one line to the next, each time with other random shifts. That changes the given tables of Seebeck coefficients and conductivities by 4% or less, with a coefficient's size taken as at least 86 μV/K and at most 500. Any that it changes by over 5%, or doesn't give, is null, as is an axis's coefficient wherever its conductivity is. So is any mass or power factor that rests on one, or itself changes by over 10%, or whose best doping isn't settled.", "A Seebeck coefficient is also null where the Fermi level would lie over 0.5 eV beyond the gap, which wasn't calculated."]}, "run_times": {"this_property": ["r²SCAN+SOC single point with band energies, 3 runs (28 atoms, 24 k-points): from 59 s (bands at 24 k-points) to 76 s (bands at 25 k-points) on 16 vCPUs, summing to 3.3 min.", "r²SCAN+SOC single point with band energies (28 atoms, 24 k-points, bands at 171 k-points): 16 min on 16 vCPUs (Intel Xeon).", "BoltzTraP2, band interpolation and Boltzmann transport, 3 runs (28 atoms, 60 bands): from 46 s (172 irreducible k-points) to 59 s (261 irreducible k-points) on 4 vCPUs (AMD EPYC), summing to 2.7 min.", "BoltzTraP2, band interpolation and search for valleys (28 atoms, 60 bands, 96 irreducible k-points): 3 s on 4 vCPUs (Intel Xeon).", "Together these used 5.3 vCPU-hours."]}}